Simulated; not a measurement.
{"material": "amorphous Al₅₆B₂₂Y₂₂ oxide", "family": "silicate glasses and oxynitrides", "design": {"base": "Al", "second": "Y", "second_percent": 22, "third": "B", "third_percent": 22, "fourth": null, "fourth_percent": 0, "nitrogen": 0}, "nominal_atomic_percent": {"Al": 22.4, "B": 8.8, "O": 60.0, "Y": 8.8}, "method": "One cell of this glass, which learned potentials quenched from the melt and DFT then relaxed. One cell's values scatter about the glass's. Springs kept the hot anions from pairing. So fast a quench leaves more disorder than a real glass has, and the composition may really crystallise or unmix. VASP then calculated the cells in r²SCAN+rVV10 at one k-point, without spin. A learned potential proposes how the ions follow a strain or a field, and directions in which it slides are pinned. That can leave one cell's modulus a fifth too high. The moduli are Voigt's averages, an upper bound. Neighbours are counted within 1.32 times the cation's usual distance to its three nearest anions, and their means are over the cations. The mean bond length averages each kind of bond's median. The formation energy is from the elements' crystals and molecules, with no correction. The electrons' responses are plain r²SCAN's. The spectrum is of independent electrons on a finer mesh, with the empty bands raised by HSE06's shift. Tauc's line is fitted where α is 30,000 to 200,000 per cm, and no gap is given where it ends well below the cells' lowest transitions. The index is at 633 nm, from ε∞ in a finite field, with that spectrum's dispersion.", "check_against_measurements": {"summary": "Against measurements on dense films and bulk glasses of oxides and oxynitrides, this method's mean error, and its root-mean-square error in a change, were: density 1% low and 5% (45 cases); Young's modulus 18% low and 21% (29 cases); index 1% high and 3% (34 cases); dielectric constant κ 3% low and 37% (76 cases); Tauc gap 13% low and 23% (31 cases, and 1 with no value). Over amorphous materials of all sorts, they were 1% high and 2% for 50 bond lengths, and 1% high and 13% for 53 coordination numbers. No formation energy or thermal conductivity was compared.", "properties": {"density": {"bar": "met", "least_change_taken_as_resolved": "12%"}, "Young's modulus": {"bar": "missed, with an error in a change of 21% (23% among films), against a bar of 11% and 64% for predicting no change", "least_change_taken_as_resolved": "26%"}, "refractive index": {"bar": "missed, with an error in a change of 4.1% among films, against a bar of 3.5% and 19% for predicting no change", "least_change_taken_as_resolved": "7%"}, "dielectric constant κ": {"bar": "missed, with an error in a change of 37% (45% among films), against a bar of 15% and 90% for predicting no change", "least_change_taken_as_resolved": "57%"}, "Tauc gap": {"bar": "missed, with an error in a change of 23%, against a bar of 9% and 39% for predicting no change", "least_change_taken_as_resolved": "26%"}, "mean bond length": {"bar": "missed, with an error in a change of 2.7% among films, against a bar of 2% and 22% for predicting no change", "least_change_taken_as_resolved": "4%"}, "mean coordination number": {"bar": "missed, with an error in a change of 13% (15% among films), against a bar of 10% and 69% for predicting no change", "least_change_taken_as_resolved": "17%"}}}, "atoms_in_the_cell": {"Al": 22, "B": 9, "O": 60, "Y": 9}, "density_g_per_cm3": 3.578, "youngs_modulus_gpa": 117.885, "mean_coordination": 4.825, "mean_bond_length_angstrom": 1.914, "formation_energy_ev_per_atom": -3.246, "bulk_modulus_gpa": 106.427, "shear_modulus_gpa": 44.81, "failures": [], "structure_from_the_learned_potential": {"cubic_cell_side_angstrom": 10.445, "positions_angstrom": {"Al": [[7.906, 10.411, 7.231], [3.257, 2.159, 2.474], [6.165, 7.304, 1.996], [5.279, 0.804, 9.081], [5.353, 5.663, 9.596], [0.463, 3.273, 1.419], [4.876, 3.068, 10.433], [8.425, 0.824, 4.809], [4.382, 8.122, 0.103], [5.098, 5.458, 6.544], [9.603, 6.171, 7.695], [1.598, 4.628, 9.115], [3.697, 3.096, 8.061], [6.984, 3.684, 8.344], [9.352, 5.064, 3.439], [0.082, 0.976, 2.662], [3.242, 7.797, 6.042], [10.393, 9.02, 6.9], [7.756, 3.77, 5.272], [5.591, 1.576, 4.222], [5.2, 0.018, 1.322], [2.993, 3.325, 5.293]], "B": [[0.106, 2.74, 4.793], [7.224, 9.946, 2.609], [2.407, 5.991, 4.243], [1.798, 7.274, 8.083], [1.315, 8.099, 0.274], [6.453, 5.432, 4.068], [9.743, 7.182, 5.055], [4.339, 0.808, 6.55], [10.396, 10.093, 9.955]], "O": [[9.764, 6.725, 3.719], [5.649, 2.522, 8.251], [6.994, 0.149, 8.741], [8.496, 0.088, 3.056], [4.586, 9.86, 10.133], [9.268, 6.297, 5.973], [1.129, 9.301, 9.95], [2.683, 4.662, 3.978], [4.043, 3.39, 1.528], [0.005, 0.874, 9.393], [7.204, 2.217, 4.587], [4.448, 10.438, 7.636], [3.794, 4.276, 6.598], [9.609, 3.782, 4.651], [6.127, 4.784, 5.241], [8.132, 3.822, 6.955], [3.721, 1.836, 9.46], [4.889, 7.151, 6.165], [5.859, 1.573, 0.393], [2.384, 6.8, 3.122], [0.321, 7.377, 0.768], [6.031, 0.28, 3.08], [3.446, 1.847, 6.612], [7.027, 9.893, 1.162], [3.966, 4.422, 9.481], [3.53, 8.957, 4.773], [7.625, 4.861, 3.616], [7.686, 7.008, 1.057], [8.859, 1.267, 6.559], [10.138, 8.454, 5.245], [6.436, 4.329, 10.255], [5.506, 7.467, 9.324], [8.87, 9.076, 7.793], [4.868, 8.607, 1.848], [10.09, 1.516, 4.302], [7.176, 8.551, 3.111], [9.806, 4.572, 1.876], [4.069, 2.464, 4.049], [2.659, 8.259, 7.646], [1.459, 4.25, 0.391], [6.032, 5.205, 7.965], [2.223, 6.24, 8.812], [1.484, 2.29, 2.51], [9.756, 1.942, 1.394], [3.618, 0.517, 2.062], [5.135, 0.525, 5.509], [1.84, 3.148, 8.217], [8.419, 3.03, 9.358], [0.945, 10.4, 7.025], [7.474, 9.92, 5.585], [0.694, 9.812, 2.498], [1.236, 2.912, 5.449], [8.374, 6.522, 8.863], [5.784, 6.433, 3.51], [2.216, 6.494, 5.486], [9.291, 9.637, 0.157], [10.324, 4.82, 8.585], [2.647, 7.857, 0.57], [0.463, 7.451, 7.735], [4.884, 6.328, 0.891]], "Y": [[8.114, 1.216, 0.136], [8.578, 5.138, 0.039], [10.09, 2.601, 7.82], [3.044, 5.372, 1.558], [2.727, 9.002, 2.793], [7.54, 8.387, 9.54], [2.37, 0.221, 8.502], [5.763, 8.8, 4.854], [9.401, 8.398, 2.2]]}}, "structure_relaxed_by_dft": {"cubic_cell_side_angstrom": 10.439, "positions_angstrom": {"Al": [[7.902, 10.408, 7.222], [3.25, 2.164, 2.479], [6.156, 7.295, 1.995], [5.281, 0.808, 9.074], [5.346, 5.663, 9.59], [0.466, 3.266, 1.423], [4.876, 3.076, 10.436], [8.429, 0.816, 4.802], [4.368, 8.123, 0.095], [5.094, 5.454, 6.541], [9.597, 6.167, 7.689], [1.609, 4.62, 9.112], [3.701, 3.096, 8.059], [6.981, 3.687, 8.341], [9.359, 5.056, 3.452], [0.064, 0.961, 2.659], [3.244, 7.804, 6.046], [10.401, 9.032, 6.896], [7.752, 3.758, 5.272], [5.593, 1.575, 4.209], [5.194, 0.022, 1.318], [2.989, 3.31, 5.303]], "B": [[0.111, 2.729, 4.794], [7.219, 9.939, 2.595], [2.404, 5.988, 4.251], [1.795, 7.272, 8.08], [1.307, 8.089, 0.266], [6.445, 5.421, 4.068], [9.735, 7.193, 5.051], [4.34, 0.808, 6.538], [10.378, 10.082, 9.946]], "O": [[9.768, 6.722, 3.717], [5.64, 2.522, 8.239], [6.987, 0.152, 8.729], [8.501, 0.083, 3.047], [4.575, 9.859, 10.123], [9.237, 6.318, 5.974], [1.122, 9.298, 9.944], [2.672, 4.653, 3.992], [4.039, 3.395, 1.535], [10.424, 0.875, 9.387], [7.207, 2.21, 4.567], [4.447, 10.434, 7.63], [3.787, 4.28, 6.6], [9.607, 3.773, 4.657], [6.119, 4.768, 5.243], [8.125, 3.824, 6.955], [3.725, 1.84, 9.463], [4.888, 7.147, 6.16], [5.853, 1.574, 0.391], [2.392, 6.798, 3.122], [0.306, 7.361, 0.749], [6.027, 0.283, 3.065], [3.451, 1.853, 6.598], [7.016, 9.885, 1.145], [3.956, 4.42, 9.476], [3.533, 8.963, 4.775], [7.632, 4.865, 3.631], [7.676, 6.999, 1.059], [8.855, 1.268, 6.547], [10.138, 8.467, 5.242], [6.421, 4.323, 10.251], [5.497, 7.465, 9.318], [8.883, 9.088, 7.796], [4.86, 8.603, 1.84], [10.086, 1.504, 4.299], [7.167, 8.543, 3.098], [9.809, 4.565, 1.886], [4.065, 2.455, 4.052], [2.66, 8.262, 7.649], [1.461, 4.24, 0.392], [6.025, 5.204, 7.963], [2.223, 6.235, 8.807], [1.478, 2.282, 2.517], [9.746, 1.94, 1.394], [3.615, 0.524, 2.057], [5.148, 0.527, 5.501], [1.846, 3.133, 8.22], [8.41, 3.037, 9.358], [0.961, 10.415, 7.019], [7.48, 9.902, 5.576], [0.694, 9.798, 2.475], [1.237, 2.898, 5.461], [8.366, 6.514, 8.859], [5.773, 6.423, 3.51], [2.211, 6.504, 5.494], [9.273, 9.623, 0.156], [10.332, 4.82, 8.568], [2.64, 7.843, 0.561], [0.46, 7.453, 7.731], [4.886, 6.323, 0.893]], "Y": [[8.112, 1.217, 0.13], [8.582, 5.136, 0.047], [10.096, 2.597, 7.813], [3.042, 5.376, 1.556], [2.719, 9.006, 2.799], [7.539, 8.382, 9.532], [2.371, 0.23, 8.515], [5.765, 8.791, 4.845], [9.389, 8.384, 2.196]]}}, "run_times": ["melt and quench on the learned potential PET-MAD-S 1.6, 6 runs (100 atoms): 3,457 to 5,034 s each on 4 vCPUs (Intel Xeon).", "r²SCAN+rVV10 relaxation in VASP, 6 runs (100 atoms): 209 to 569 s each on 16 vCPUs (AMD EPYC, Intel Xeon).", "r²SCAN response to a field in VASP, 4 runs (100 atoms): 578 to 1,322 s each on 16 vCPUs (AMD EPYC, Intel Xeon).", "r²SCAN+rVV10 force constants in VASP, 4 runs (100 atoms): 313 to 445 s each on 16 vCPUs (AMD EPYC, Intel Xeon).", "r²SCAN+rVV10 elastic constants in VASP, 5 runs (100 atoms): 629 to 952 s each on 16 vCPUs (AMD EPYC, Intel Xeon).", "HSE06 levels in VASP, 4 runs (100 atoms): 170 to 250 s each on 16 vCPUs (AMD EPYC).", "r²SCAN optical spectrum in VASP, 4 runs (100 atoms): 518 to 638 s each on 16 vCPUs (AMD EPYC).", "r²SCAN+rVV10 elastic constants in VASP, with no result: 555 s on 16 vCPUs (AMD EPYC)."]}